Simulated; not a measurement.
{"formula": "Sr3Ca4Sn3N2", "space_group": "Cmmm", "property": "plasma frequency and Fermi velocity", "method": {"name": "r²SCAN", "program": "The DFT code and BoltzTraP2 26.3.1", "known_error": "In our tests on 28 metals, its plasma frequencies missed the measured ones by 13% in the median and were mostly too high, most of all in the magnets Fe and FeSn, at 1.7 and 2.6 times the measured."}, "notes": ["BoltzTraP2 interpolated the bands from 797 irreducible k-points. The sums over the Fermi surface are at 300 K, without spin–orbit coupling. The plasma frequency is Drude's, unscreened. All electrons are taken to have one mean free path λ, which isn't calculated. Correlations that make electrons heavier are left out."], "caution": "Some of these results are doubtful; see the notes after them.", "structure": {"cell": {"a": 4.875, "b": 24.703, "c": 5.211}, "sites": [["Sr", "2a", 0, 0, 0], ["Sr", "4j", 0, 0.1003, 0.5], ["Ca", "4i", 0, 0.1999, 0], ["Ca", "4i", 0, 0.3984, 0], ["Sn", "2c", 0.5, 0, 0.5], ["Sn", "4j", 0, 0.289, 0.5], ["N", "4i", 0, 0.1091, 0]], "relaxed_in": "r²SCAN", "starting_structure": "a calculated one from the Open Quantum Materials Database"}, "values": {"plasma_frequency_eV": 1.33, "rms_fermi_velocity_1e5_m_per_s": 3.82, "resistivity_times_mean_free_path_1e-16_ohm_m2": 116, "lowest_plasma_frequency_eV": 0.49, "highest_plasma_frequency_eV": 1.8, "resistivity_times_mean_free_path_along_best_axis_1e-16_ohm_m2": 65.6, "resistivity_times_mean_free_path_along_worst_axis_1e-16_ohm_m2": 606}, "ground_state": {"method": "r²SCAN", "program": "dft", "energy_above_hull_meV_per_atom": 11, "magnetic_order": "none"}, "notes_on_the_results": {"notes": ["The plasma frequency is 1.80 eV along a, 1.35 along c and 0.49 along b, with a root mean square of 1.33. On their own k-mesh, these sums have 0.12 states per eV and atom at the Fermi level.", "The resistivity times λ is 65.6 × 10⁻¹⁶ Ω m² along a, 112 along c and 606 along b, with a harmonic mean of 116.", "In this method it has few carriers, whose number rests on a slight overlap of the bands, so these figures are only rough.", "The remaining notes are on the crystal's structure and ground state.", "The ground state's bands, in r²SCAN, touch or overlap only slightly, and that functional can close a real gap."]}, "run_times": {"this_property": ["r²SCAN single point with band energies, 7 runs (12 atoms, 160 k-points): from 9 s (bands at 60 k-points) to 36 s (bands at 797 k-points) on 16 vCPUs (AMD EPYC), summing to 2.2 min.", "BoltzTraP2, band interpolation and Boltzmann transport, 4 runs (12 atoms): from 3 s (5 bands, 60 irreducible k-points) to 6 s (6 bands, 797 irreducible k-points) on 4 vCPUs (AMD EPYC), summing to 15 s.", "Together these used 37 vCPU-minutes."]}}